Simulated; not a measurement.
{"formula": "Y6AuSe5", "space_group": "C2/m", "property": "optical response and colour of a metal", "method": {"name": "r²SCAN", "program": "dft", "known_error": "In our tests on 21 metals, its reflectance near 633 nm missed the measured one by 4 percentage points in the median, but by 19 to 28 in copper, TiN and AuAl₂, and in an earlier test by 38 in VN."}, "notes": ["The spectrum is that of independent particles, without local fields or spin–orbit coupling. The free electrons' damping isn't calculated, but taken as 0.1 eV. The transitions between bands are smeared by 0.1 eV, and their lifetimes, which would smooth peaks and dips, are left out.", "A reflectance is a flat surface's at normal incidence, and the colour is that of its mirror reflection in daylight. They and ε are means over polarisations. The film is free-standing and has that mean ε, and the sunlight is AM1.5G. The sphere is far smaller than the wavelength, and a value for a range is a mean over photon energy.", "The lowest plasmon is taken as the first energy at which ε₁ rises through zero with an ε₂ under 2, or under 5 if that zero is sharp. The strongest peak of energy loss can lie far higher. Over 8 eV ε₁ often grazes zero, so the plasmon can be many eV wide, and another zero could have counted. Its energy hasn't been tested against measurement."], "values": {"unscreened_plasma_energy_of_free_electrons_eV": 2.35, "least_unscreened_plasma_energy_over_polarisations_eV": 2.22, "polarisation_of_plasmon_and_onset": "in the direction in which the crystal conducts best", "lowest_plasmon_eV": 15.3, "interband_onset_eV": null, "reflectance_percent": {"450 nm": 25, "550 nm": 40, "633 nm": 49, "650 nm": 50}, "permittivity_at_633_nm": {"ε1": -3.0, "ε2": 9.3}, "interband_ε2": {"0.5 eV": 31, "0.75 eV": 33, "1 eV": 27, "1.25 eV": 22, "1.5 eV": 16, "2 eV": 8.7, "3 eV": 3.7, "5 eV": 5.8}, "plasmonic_quality_−ε1/ε2_at_633_nm": 0.32, "colour_CIELAB": {"L*": 70, "a*": 2, "b*": 20, "C*": 20}, "sunlight_absorbed_by_an_opaque_piece_percent": 53, "daylight_through_a_10_nm_film_percent": 52, "width_of_hyperbolic_range_eV": 0.0, "absorption_of_a_small_sphere_in_water_um2_per_um3": {"400 to 700 nm": 31, "700 to 1350 nm": 8.2}, "mean_interband_ε2_from_800_to_2500_nm": 26}, "structure": {"cell": {"a": 7.132, "b": 12.313, "c": 7.106, "beta": 109.36}, "sites": [["Y", "4i", 0.2434, 0, 0.7545], ["Y", "8j", 0.2435, 0.1627, 0.2431], ["Au", "2a", 0, 0, 0], ["Se", "2d", 0, 0.5, 0.5], ["Se", "4g", 0, 0.3344, 0], ["Se", "4h", 0, 0.1719, 0.5]], "relaxed_in": "r²SCAN", "starting_structure": "a calculated one from the Alexandria database"}, "ground_state": {"method": "r²SCAN", "program": "dft", "energy_above_hull_meV_per_atom": 0, "magnetic_order": "none"}, "notes_on_the_results": {"notes": ["The free electrons' plasma energy is 2.35 eV (2.5 perpendicular to the bc plane, 2.4 along c and 2.2 along b). The plasmon is given for light polarised in the direction in which the crystal conducts best. That polarisation's ε₁ first rises through zero at 0.41 eV, but with an ε₂ of 35 that is too damped to count as a plasmon. The lowest zero that is sharp, or has little loss, is the plasmon at 15.30 eV.", "Up to 8 eV, the mean ε₂ of the transitions between bands has local peaks of 35 at 0.6 eV and 8.5 at 5.8 eV. For light polarised in the direction in which the crystal conducts best, the ε₂ of the transitions between bands is already over 1 at 0.3 eV, the lowest energy that is looked at, so no onset is given. A clear window, in which it stays under 1 just above the plasmon, is looked for only where the plasmon lies under 5 eV.", "At 633 nm, depending on the polarisation, the reflectance runs from 47 to 54%, a contrast of 7 points.", "Between 0.5 and 5 eV, a small sphere of it in water absorbs with its most prominent peak at 2.56 eV, where its cross-section for each volume is 37 μm² per μm³ and ε is −0.61 + 4.9i for the polarisation that absorbs most. The sphere's plasmon needs ε₁ near −3.5 and a small ε₂.", "From 0.91 eV to 1.22 eV, ε₁ is negative for one polarisation and positive for another, and that is the widest of several such stretches. But to count as hyperbolic it has to be larger in size than ε₂ in both, and no such range is 0.05 eV wide. Within that stretch it comes nearest at 1.02 eV, where ε is −3.9 + 30i along b and 3.4 + 27i perpendicular to the ab plane."]}, "run_times": {"this_property": ["r²SCAN single point with independent-particle optics (12 atoms, 6×6×6 k-mesh, 196 bands, k·p interpolation between the k-points): 69 s on 16 vCPUs (AMD EPYC)."]}}